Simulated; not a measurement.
{"formula": "Ti3PoCl7", "space_group": "P3m1", "property": "Bader charges", "method": {"name": "r²SCAN+U+rVV10 (U = 1.4 eV on Ti), with Bader's analysis of the density", "program": "our DFT code", "known_error": "In our tests on over 100 crystals, our DFT code's and VASP's mean charges of an element differed by 0.01 e in the median, and by about 0.3 e at most, in perchlorates, where our DFT code's match a calculation with all the electrons."}, "notes": ["A Bader charge is not an oxidation state: in a salt it's usually smaller, and in an alloy it also counts how the atoms share the space.", "Our own script averages the atoms' charges, and gives any maximum of the density on a bond between two like atoms of a non-metal or metalloid to those atoms.", "The values leave out spin–orbit coupling.", "The remaining notes are on the crystal's structure and ground state.", "Nearly all the compounds of Po from which the hull is built are copies of like elements' compounds, so a missing competing phase is likelier than usual.", "Without spin–orbit coupling, the gap in r²SCAN+U+rVV10 of a compound of Pb, Bi or Po can be far wider than the real one, as it is in PbTe and Bi₂Te₃.", "With spin–orbit coupling a gap in r²SCAN+U+rVV10 is usually too narrow, so it needn't be nearer the real one than the gap without.", "r²SCAN+U+rVV10 can choose the wrong magnetic order, or give one to a crystal that really has none.", "A U can give moments to a compound with one d electron that really has none, as it does the metal SrVO₃, and VO₂, whose ions really pair."], "caution": "The crystal's structure or ground state is in some doubt; see the notes after the results.", "structure": {"cell": {"a": 7.252, "c": 6.365}, "sites": [["Ti", "3d", 0.1631, 0.8369, 0], ["Po", "1a", 0, 0, 0.3049], ["Cl", "1b", "1/3", "2/3", 0.766], ["Cl", "3d", 0.4921, 0.5079, 0.2017], ["Cl", "3d", 0.8387, 0.1613, 0.7885]], "relaxed_in": "r²SCAN+U+rVV10 (U = 1.4 eV on Ti)", "starting_structure": "a guess, made by putting other elements into another crystal's structure, with its cell estimated from like compounds, by learned potentials and a fit to DFT's volumes"}, "values": {"mean_charges_e": {"Ti": 1.78, "Po": -0.58, "Cl": -0.68}, "mean_basin_volumes_Å3": {"Ti": 10.2, "Po": 42.5, "Cl": 30.2}}, "ground_state": {"method": "r²SCAN+U+rVV10", "program": "our DFT code", "energy_above_hull_meV_per_atom": 65, "magnetic_order": "ferromagnetic", "kind_of_order_is_decided_in_this_method": false}, "notes_on_the_results": {"notes": ["The remaining notes are on the crystal's structure and ground state.", "The magnetic order is undecided, since the lowest states are too close to rank with confidence.", "The gap depends on the order: in r²SCAN+U+rVV10 and on the same k-points, another state, with opposed spins and no net moment, has a gap that is 0.07 eV wider."]}, "run_times": {"this_property": ["Our DFT code, r²SCAN+U+rVV10 single point with Bader charges (11 atoms, 150 k-points, spin-polarised): 51 s on 16 vCPUs (Intel Xeon)."]}}